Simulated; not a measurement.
{"formula": "Y3Au7Sn3", "space_group": "P6_3/m", "property": "relaxed structure and formation energy", "method": {"name": "r²SCAN", "program": "dft", "known_error": "On alloys and other crystals with few anions or none in our tests, it missed measured formation enthalpies by 0.05 eV per atom and volumes by 1.5% on average. Its competing phases and elements may have used any of our builds. Put on one zero, their energies agreed within 0.13 meV per atom in nine of ten, but about one magnetic run in fifty ended in another state."}, "notes": ["A learned potential took the relaxation's first steps, and DFT finished it. No distortion of lower symmetry was looked for, except any that an order of spins or orbitals brings, so the crystal may be unstable against one.", "The values with spin–orbit coupling rest on a further run, with no atom moved. All the others leave it out.", "The hull is built from a list of measured and predicted phases of these elements, in the same method. Most of those were relaxed by a learned potential and then loosely by DFT, which in a few left the potential's cell as it was.", "In our tests the cohesive energies of 22 transition metals missed by 0.4 eV per atom on average, and a compound carries its elements' errors in proportion.", "The states at the Fermi level are averaged over about 0.1 eV.", "A label such as Au1 counts that element's sites, in the structure's order.", "The formation energy is relative to hcp Y (ferromagnetic in r²SCAN, unlike the real metal; the moments lower that metal by about 40 meV per Y atom), fcc Au and grey Sn.", "Our list of phases has no other structure of this formula, so none was compared.", "r²SCAN puts grey tin, the reference for Sn, about 0.1 eV per atom too far below white tin, the metal (against the real difference in Mehl et al., arXiv:2010.07168). So a metal's formation energy can be about 0.1 eV too high for each Sn atom, as our fit to measured intermetallics also finds, with a wide scatter. That changes its energy above the hull only where elemental Sn is a competing phase."], "values": {"formation_energy_eV_per_atom": -0.697, "energy_above_hull_meV_per_atom": 11, "cohesive_energy_eV_per_atom": 4.24, "band_gap_eV": 0.0, "states_at_fermi_level_per_eV_per_atom": 0.38, "unenhanced_sommerfeld_coefficient_mJ_per_K2_per_mol_of_atoms": 0.89, "density_g_per_cm3": 12.03, "volume_Å3_per_atom": 21.26, "magnetic_order": "none", "formation_energy_with_spin_orbit_eV_per_atom": -0.705, "band_gap_with_spin_orbit_eV": 0.0, "states_at_fermi_level_with_spin_orbit_per_eV_per_atom": 0.38, "dimensions_of_bonding": 3, "is_polar": false, "nearest_neighbours_Å": {"Au–Sn": 2.77, "Y–Au": 2.95}, "neighbours": {"Y": "9 Au at 2.95 to 3.32 Å and 4 Sn (2 at 3.36 and 2 at 3.49 Å) [2 more Sn at 4.04 Å]", "Au1": "2 Sn at 2.77 Å, 3 Y at 2.95 Å and 6 Au at 2.98 Å", "Au2": "3 Sn (1 at 2.85, 1 at 2.92 and 1 at 2.94 Å), 5 Au at 2.90 to 3.35 Å and 4 Y at 3.01 to 3.32 Å", "Sn1": "6 Au at 2.94 Å and 6 Y at 3.49 Å", "Sn2": "7 Au (1 at 2.77, 3 at 2.85 and 3 at 2.92 Å) and 3 Y at 3.36 Å"}, "shortest_distances_of_other_pairs_Å": {"Sn–Sn": 3.98}, "lowest_mixture_of_other_formulas": [{"formula": "YAu3", "space_group": "Pmmn", "share_of_atoms": 0.41, "formation_energy_eV_per_atom": -0.759, "structure_is_from": "the Materials Project"}, {"formula": "YAuSn", "space_group": "F-43m", "share_of_atoms": 0.385, "formation_energy_eV_per_atom": -0.963, "structure_is_by_analogy": true}, {"formula": "AuSn", "space_group": "P6_3/mmc", "share_of_atoms": 0.205, "formation_energy_eV_per_atom": -0.13, "structure_is_from": "the Materials Project"}], "energy_above_that_mixture_meV_per_atom": 11}, "measured": ["Measured at an unlisted temperature: a = 8.148 Å and c = 9.394 Å (Provino et al., Journal of Materials Chemistry C, 2015; COD 7234398). The relaxed volume is 2.4% larger. In the measured cell, the relaxed fractional coordinates put every atom within 0.06 Å of its measured place.", "Measured: volume 20.77 Å³/atom (293 K, diffraction)."], "structure": {"cell": {"a": 8.191, "c": 9.514}, "sites": [["Y", "6h", 0.3215, 0.0207, 0.25], ["Au", "2c", "1/3", "2/3", 0.25], ["Au", "12i", 0.015, 0.6669, 0.0976], ["Sn", "2b", 0, 0, 0], ["Sn", "4f", "1/3", "2/3", 0.5409]], "relaxed_in": "r²SCAN", "before_relaxation": {"source": "a measured one from the Crystallography Open Database", "space_group": "P6_3/m", "cell": {"a": 8.148, "c": 9.394}, "sites": [["Y", "6h", 0.3297, 0.0235, 0.25], ["Au", "2c", "1/3", "2/3", 0.25], ["Au", "12i", 0.0182, 0.6701, 0.0955], ["Sn", "2b", 0, 0, 0], ["Sn", "4f", "1/3", "2/3", 0.5432]]}}, "notes_on_the_results": {"notes": ["The YAuSn in the mixture lies 51 meV per atom below a measured form, which is in space group P6_3mc (COD 1510305).", "The relaxed crystal is itself among the listed phases, and the Materials Project or the COD lists a sample in its space group.", "No lower state came from starting with parallel or opposed spins."]}, "run_times": {"relaxation_and_ground_state": ["r²SCAN single point, 10 runs (26 atoms): from 21 s (3×3×3 k-mesh, spin-polarised) to 4.9 min (100 k-points, spin-polarised, light settings) on 4 vCPUs, summing to 16 min.", "r²SCAN single point, 2 runs (52 atoms, 72 k-points, spin-polarised, light settings): 1.8 to 2.0 min each on 16 vCPUs (AMD EPYC).", "r²SCAN relaxation (26 atoms, 100 k-points, 4 steps): 4 s on one H100 GPU.", "r²SCAN single point with band energies (26 atoms, 100 k-points, bands at 72 k-points): 3.6 min on 4 vCPUs (Intel Xeon Platinum 8488C).", "r²SCAN single point with density of states (26 atoms, 48 k-points, 384-point k-mesh for the density of states): 37 s on 4 vCPUs (Intel Xeon 6975P-C).", "r²SCAN+SOC single point with density of states (26 atoms, 48 k-points, 384-point k-mesh for the density of states): 5 s on one H100 GPU.", "Together these used 2.3 vCPU-hours and 8 s of an H100."]}}